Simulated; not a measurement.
{"formula": "LiCrSi2O6", "space_group": "P2_1/c", "property": "refractive index and optical absorption", "method": {"name": "r²SCAN+U by independent particles, moved to HSE06's gap, without excitons, local fields, phonons or spin–orbit coupling", "program": "dft", "known_error": "We have no test on magnets, and in our tests on 54 other crystals with direct gaps over 1.2 eV, it missed the refractive index measured below the gap by 3% on average."}, "notes": ["In a magnet one shift for all transitions is crude, and those within an ion's own shell, which colour many such crystals, are missing.", "The onsets share the error of HSE06's gap. In our tests on 44 magnetic insulators of 3d metals, HSE06 missed the measured gap, mostly an edge of absorption, by 0.7 eV on average, and was usually too wide.", "Coordinates of k are in the reciprocal axes of the conventional cell.", "The remaining notes are on the crystal's structure and ground state.", "In our tests on oxides, the gap in r²SCAN with a U missed measured ones by 0.5 eV on average, and was about as often too wide as too narrow.", "r²SCAN+U can choose the wrong magnetic order, or give one to a crystal that really has none."], "values": {"refractive_index_at_long_wavelengths": 1.73, "electronic_permittivity": 3.0, "refractive_index_at_589_nm": 1.75, "birefringence_at_long_wavelengths": 0.008, "birefringence_at_589_nm": 0.01, "abbe_number": 54, "onset_of_direct_absorption_at_1_per_μm_eV": 5.39, "onset_above_band_gap_eV": 0.08, "onset_of_direct_absorption_at_10_per_μm_eV": 6.45, "direct_absorption_at_589_nm_per_μm": 0, "efficiency_of_an_ideal_solar_cell_0.5_μm_thick_by_direct_absorption_percent": 0.0}, "structure": {"cell": {"a": 9.194, "b": 8.604, "c": 5.235, "beta": 102.49}, "sites": [["Li", "4e", 0.2497, 0.008, 0.0176], ["Cr", "4e", 0.2502, 0.6574, 0.0193], ["Si", "4e", 0.05, 0.159, 0.2723], ["Si", "4e", 0.4484, 0.1598, 0.6954], ["O", "4e", 0.1099, 0.2298, 0.0246], ["O", "4e", 0.1177, 0.5119, 0.8083], ["O", "4e", 0.133, 0.6663, 0.2991], ["O", "4e", 0.368, 0.6651, 0.7376], ["O", "4e", 0.3741, 0.5039, 0.2342], ["O", "4e", 0.394, 0.217, 0.3931]], "relaxed_in": "r²SCAN+U (U = 1 eV on Cr)", "starting_structure": "a calculated one from the Materials Project"}, "ground_state": {"method": "r²SCAN+U", "program": "dft", "energy_above_hull_meV_per_atom": 0, "magnetic_order": "antiferromagnetic"}, "notes_on_the_results": {"notes": ["Every transition is moved up by 1.60 eV, which makes the least direct gap 5.31 eV, as in HSE06. That is also its band gap.", "The transition across r²SCAN+U's least direct gap, at a point near k = (0.45, 0, −0.43), is weak: its Kane energy 2|p|²/m is 0.03 eV, as a mean over polarisations. That is summed over the 2 transitions within about 0.03 eV of the lowest. The first transition at that point whose mean Kane energy is 1 eV or more lies 2.53 eV higher.", "Some polarisation reaches 1 per μm at 5.33 eV, and at 5.52 eV all of them do, a spread of 0.19 eV. The first polarisation lies at 40° from a and the last along b, 90° apart. In between, the strongest absorption falls back to 1.9 per μm, at 5.49 eV.", "Up to 12 eV, the mean ε₂, smoothed by 0.1 eV, has peaks of 0.31 at 5.8 eV, 1.4 at 6.6 eV and 2.7 at 8.1 eV."]}, "run_times": {"this_property": ["HSE06 single point with band energies (40 atoms, 16 k-points, bands at 7 k-points, spin-polarised): 1.9 min on 16 vCPUs (AMD EPYC).", "r²SCAN+U single point with independent-particle optics (40 atoms, 112 k-points, 240 bands, k·p interpolation between the k-points, spin-polarised): 2.3 min on 16 vCPUs (AMD EPYC).", "r²SCAN+U single point with independent-particle optics (40 atoms, 112 k-points, 1 k-point for the optics, 81 empty bands, spin-polarised): 2.0 min on 16 vCPUs (AMD EPYC).", "Together these used 1.7 vCPU-hours."]}}